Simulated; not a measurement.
{"formula": "V3Ge", "space_group": "Pm-3n", "property": "relaxed structure and ground state", "method": {"name": "r²SCAN+rVV10", "program": "dft", "in_general": "The crystal is relaxed with density functional theory in a plane-wave PAW code, using r²SCAN+rVV10, with spin. That is r²SCAN, a meta-GGA functional, with the nonlocal rVV10 term for dispersion forces. DFT starts from a learned potential's guess (PET-MAD or PET-OMat) where that lies near the starting structure, and from the starting structure too where the guess goes far. A few collinear magnetic orders are tried wherever a moment survives, and the relaxation keeps the starting symmetry unless such an order lowers it. All this is at 0 K, for perfectly ordered crystals, without zero-point energy, spin–orbit coupling or a Hubbard U.", "caveats": ["In our tests, without rVV10, r²SCAN made most magnetic metals' net moments too large, a few by over half. A weak moment can be several times too large, and even a large one may not be real."]}, "notes": ["In our tests, without rVV10, r²SCAN made most magnetic metals' net moments too large, a few by over half. A weak moment can be several times too large, and even a large one may not be real."], "caution": "Some of these results are doubtful; see the notes after them.", "structure": {"cell": {"a": 4.724}, "sites": [["V", "6c", 0.25, 0, 0.5], ["Ge", "2a", 0, 0, 0]], "relaxed_in": "r²SCAN+rVV10", "starting_structure": "a measured one from the Crystallography Open Database", "before_relaxation": {"space_group": "Pm-3n", "cell": {"a": 4.775}, "sites": [["V", "6c", 0.25, 0, 0.5], ["Ge", "2a", 0, 0, 0]]}}, "values": {"volume_Å3_per_atom": 13.18, "density_g_per_cm3": 7.1, "formation_energy_eV_per_atom": -0.403, "cohesive_energy_eV_per_atom": 5.12, "band_gap_eV": 0.0, "magnetic_order": "ferromagnetic", "net_spin_moment_μB_per_formula_unit": 0.49, "largest_atomic_spin_moment_μB": 0.12}, "measured": ["Measured at an unlisted temperature: a = 4.775 Å (Soviet Physics - Solid State (New York) 20, 2090, 1978; COD 1538974). The relaxed volume is 3.2% smaller."], "notes_on_the_results": {"notes": ["Relaxed V₃Ge: space group Pm-3n, 8 atoms in the primitive cell, 13.18 Å³ per atom, 7.10 g/cm³", "Neighbours: V has 10 V (2 at 2.36 and 8 at 2.89 Å) and 4 Ge at 2.64 Å. Ge has 12 V at 2.64 Å [icosahedron].", "Formation energy: −0.403 eV per atom, from bcc V (space group Im-3m) and Ge (space group Fd-3m).", "Magnetism: undecided, since the lowest states are too close to rank with confidence. One has opposed spins and no net moment, and the results here are for another, which is ferromagnetic, with a net moment of 0.49 μB per formula unit (μ₀M = 0.108 T). The moments within atomic spheres, whose radii are about 0.4 of each atom's shortest bond and so grow with it, are V 0.12 μB. DFT often gives a metal weak moments that the real one lacks, so these may not be real.", "This is the lowest state found from ten collinear starts. On the structure relaxed from parallel spins, rougher runs with fewer k-points give the states these energies in meV per V, by the share of V–V pairs that are opposed: parallel, 0; all at 2.36 Å, +1.5; no moments, +1.8. With the full k-points, and relaxed only where that promised a gain, the best other state lies 1.3 meV per V higher.", "Band gap (r²SCAN+rVV10): none, so it is a metal. The density of states at the Fermi level, averaged over about 0.1 eV, is 1.31 per eV per atom. Its spin polarisation is 33%, in favour of the minority spin."]}, "run_times": {"this_calculation": ["r²SCAN+rVV10 single point, 9 runs (8 atoms): from 4 s (500 k-points, light settings) to 2.2 min (500 k-points, spin-polarised, light settings) on 4 vCPUs (Intel Xeon), summing to 6.8 min.", "r²SCAN+rVV10 single point, 6 runs (spin-polarised): from 21 s (16 atoms, 250 k-points, light settings) to 57 s (8 atoms, 500 k-points, light settings) on 16 vCPUs, summing to 3.8 min.", "r²SCAN+rVV10 relaxation (8 atoms, 500 k-points, spin-polarised, 4 steps): 13 s on 16 vCPUs (AMD EPYC).", "r²SCAN+rVV10 single point with band energies, 2 runs (8 atoms, 864 k-points, bands at 85 k-points, spin-polarised): 9 to 18 s each on 16 vCPUs.", "Together these used 99 vCPU-minutes."]}}